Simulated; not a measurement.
{"formula": "Sr(OH)2", "space_group": "Pnma", "property": "doping limits", "method": {"name": "r²SCAN supercells of the charged native defects, at one k-point, corrected for their size, and set against HSE06's band edges", "program": "VASP 6.6.1, with our DFT code for the band edges and the permittivity, and pydefect 0.10.1 for the correction", "known_error": "Where two crystals' limits differed by 0.75 eV or more, the one with the lower value had reached the higher measured carrier density in 26 of 26 p-type pairs, mostly against three oxides, and 36 of 47 n-type ones, and in wide gaps the limits can be too hopeful by 0.7 eV or more."}, "notes": ["The limits are from vacancies of Sr, O and H; the vacancy of a whole OH ion; interstitial Sr, O and H; the antisites O on Sr, O on H, Sr on O, H on O and H on Sr. Net charges are in brackets, with any spin. With its electrons paired, each is taken at its usual charges, or, if it has none, at growing charges of both signs, up to one that is too great for it, and beyond 4 only as far as its ions' full charges lead. Unpaired electrons are tried where one of those states has a level for them. A listed state needn't be the defect's stable one anywhere in the gap, and at a high charge may include carriers that the host traps beside it. No molecular ion was calculated as an interstitial. The supercell has 80 atoms, and its images lie 9.9 Å apart. There, at one mean-value k-point, away from Γ, VASP relaxed 59 defect structures with PBEsol, and then, with r²SCAN, each defect's best at each charge that it held. A relaxation stops, often at its first step in the second functional, once it is predicted to gain under 4 meV more in the first or 8 meV in the second, and that gain is counted. One that runs out of steps may have up to 50 meV left. The size correction (after Kumagai and Oba) uses a static permittivity of 8.8 to 9.6 by axis.", "A limit is the Fermi level at which the first of these native defects costs nothing, and says nothing of whether a dopant dissolves or is shallow.", "The remaining notes are on the crystal's structure and ground state.", "The gap in r²SCAN is typically 20 to 30% too narrow, by our tests."], "caution": "Some of these results are doubtful; see the notes after them.", "structure": {"cell": {"a": 9.833, "b": 3.915, "c": 6.041}, "sites": [["Sr", "4c", 0.1602, 0.25, 0.102], ["O", "4c", 0.3737, 0.25, 0.8706], ["O", "4c", 0.3939, 0.25, 0.3473], ["H", "4c", 0.4093, 0.25, 0.1885], ["H", "4c", 0.4717, 0.25, 0.8718]], "relaxed_in": "r²SCAN", "starting_structure": "a calculated one from the Materials Project"}, "values": {"host_band_gap_eV": 5.92, "p_type_limit_above_valence_band_eV": 1.66, "n_type_limit_below_conduction_band_eV": 1.54, "growth_for_these_limits": "the best for each doping", "are_only_lower_bounds": true}, "ground_state": {"method": "r²SCAN", "program": "our DFT code", "energy_above_hull_meV_per_atom": 0, "magnetic_order": "none"}, "notes_on_the_results": {"notes": ["Aligned by the mean electrostatic potential, HSE06's valence-band top lies 0.83 eV below r²SCAN's, and its conduction-band bottom 0.34 eV above r²SCAN's, whose gap is 4.75 eV with the supercell's settings. The chemical potentials are bounded by the crystal's competing phases, calculated in our DFT code with r²SCAN at 0 K, and by H₂ and O₂ at 1000 K and 1 bar, with free energies from CODATA and the NIST-JANAF tables. Any lower form of its own formula is ignored.", "p-type limit: 1.66 eV, counted from the valence-band top into the gap. With the Fermi level there, the OH vacancy (+) and interstitial H (+) cost nothing. This is in the growth that favours p-type doping most, with chemical potentials, counted from the elements at 0 K, of −5.26 eV for Sr, −1.10 eV for O and −1.20 eV for H, in equilibrium with O₂ gas at 1000 K and 1 bar.", "In that growth, with the Fermi level at the valence-band top, the formation energies, in the order in which the donors would pin it, are −1.66 eV for the OH vacancy (+), −1.66 eV for interstitial H (+), −3.22 eV for the O vacancy (2+), −4.64 eV for Sr on O (4+), −2.31 eV for interstitial Sr (2+), −0.03 eV for O on H (2+, spin 1/2), 0.29 eV for O on H (3+), 0.70 eV for H on O (+), 0.77 eV for O on H (+, spin 1) and 1.14 eV for the O vacancy (+, spin 1/2). Where a defect costs more at a greater charge, by these energies it never takes that charge with the Fermi level in the gap. For O on Sr (2+) and Sr on O (2+) there is only a rough estimate from PBEsol, by which each would pin the Fermi level later. Around the OH vacancy (+), its nearest H (at first 1.90 Å away) moves by under 0.05 Å on average, counted from where the ion's middle was.", "n-type limit: 1.54 eV, counted from the conduction-band bottom into the gap. With the Fermi level there, the H vacancy (−) costs nothing. This is in the growth that favours n-type doping most, with chemical potentials, counted from the elements at 0 K, of −3.46 eV for Sr, −2.50 eV for O and −0.71 eV for H, in equilibrium with H₂ gas at 1000 K and 1 bar and solid SrO from the Materials Project.", "In that growth, with the Fermi level at the conduction-band bottom, the formation energies, in the order in which the acceptors would pin it, are −1.54 eV for the H vacancy (−), −2.01 eV for the Sr vacancy (2−), −0.11 eV for interstitial H (−), 1.10 eV for O on Sr (2−), 0.74 eV for O on H (−), 3.16 eV for the Sr vacancy (−, spin 1/2) and 4.34 eV for O on Sr (−, spin 1/2). For interstitial O (2−), O on Sr (4−), O on H (3−) and H on Sr (−) there is only a rough estimate from PBEsol, by which each would pin the Fermi level later. Around the H vacancy (−), one H atom nearby moves 1.0 Å, to lie between two empty sites, and then has 1 O at 0.98 Å.", "HSE06 often falls short in a gap this wide. DD-RSH-CAM, a hybrid whose exact exchange follows the crystal's screening in r²SCAN, puts the band edges 8.6 eV apart, by our DFT code and without spin–orbit coupling. In oxides that is often 0.5 eV or more too wide. With its edges in place of HSE06's, the same defects would give a p-type limit of 3.55 eV and an n-type limit of 2.30 eV. That can't be trusted across so large a difference, but the limits from HSE06 are probably too hopeful.", "O on Sr (4+) is left out, since it doesn't hold that charge here, and takes electrons from the valence band or from distant atoms. Sr on O (2−) and Sr on O (−) are left out, since each doesn't hold that charge here, and gives electrons to the conduction band or to distant atoms. O on Sr (3+) is left out, since it gave no energy, so a limit may in truth lie deeper in the gap. Whether a defect holds a charge was tested only in PBEsol or r²SCAN, so a state that is left out might be held with the Fermi level between r²SCAN's band edge and HSE06's. One of the runs for O on Sr (4+) gave no usable energy, so a cheaper form may have been missed. A hole or an electron in a wide orbital that is made of a band's own states is taken to move with that band's edge from r²SCAN to HSE06. The formation energies above include that change, which is 0.83 eV for the Sr vacancy (−, spin 1/2).", "The remaining notes are on the crystal's structure and ground state.", "An estimate puts this formula's other structure higher. It rests on a stored DFT result in ABINIT's r²SCAN, shifted by a fit to the scale of our DFT code's r²SCAN. Only the shift depends on a structure that a learned potential relaxed."]}, "run_times": {"this_property": ["Our DFT code, r²SCAN single point (20 atoms, 40 k-points): 6 s on 4 vCPUs (Intel Xeon).", "Our DFT code, HSE06 single point with band energies (20 atoms, 30 k-points, bands at 2 k-points): 36 s on 16 vCPUs (AMD EPYC).", "Our DFT code, r²SCAN single point with band energies (20 atoms, 96 k-points, bands at 4 k-points): 15 s on 4 vCPUs (Intel Xeon).", "Our DFT code, r²SCAN DFPT Γ-point phonons, permittivity and Born charges with their ground state (20 atoms, 40 k-points, further k-points of its own for the field's response): 32 s on 16 vCPUs (AMD EPYC).", "pydefect, finite-size charge corrections, 79 runs: 2 to 4 s each on 4 vCPUs, summing to 3.2 min.", "Our DFT code, r²SCAN DFPT permittivity and Born charges with their ground state (20 atoms, 40 k-points, further k-points of its own for the field's response): 13 s on 16 vCPUs (AMD EPYC).", "Our DFT code, RPA@r²SCAN dielectric matrix at one q-point with its ground state (20 atoms, 4 k-points, 970 empty bands, 150 eV screening cutoff): 23 s on 16 vCPUs (Intel Xeon).", "Our DFT code, DD-RSH-CAM single point (20 atoms, 30 k-points): 45 s on 16 vCPUs (Intel Xeon).", "Our DFT code, DD-RSH-CAM's screened stand-in single point with band energies (20 atoms, 30 k-points, bands at 2 k-points): 48 s on 16 vCPUs (Intel Xeon).", "Its runs, timed or not, include those on the perfect crystal, and any on an element, but not those behind its hull of competing phases."]}}